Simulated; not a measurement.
{"formula": "Nd4Cu2O7", "space_group": "C2/m", "property": "orbital make-up of the electronic states", "method": {"name": "r²SCAN, with Löwdin's projections of the states", "program": "our DFT code", "known_error": "In our tests on 61 crystals, our DFT code and VASP agreed within 0.05 eV on a centre and 1 point on a share nine times in ten, but another choice of orbitals often changes a share by 10 to 60% of itself, and typically moves a centre by 0.1 eV, or by 0.3 for an early metal's d and 0.7 for a metal's p."}, "notes": ["Our DFT code projects the states on free atoms' orbitals, made orthogonal by Löwdin's method, and our own script averages over energy, so counts and shares are approximate.", "A shell's centre is the mean energy of the middle 80% of its filled states, over all its element's atoms, and its marks are the means around their 10% and 90% points. Its count includes its share of the bonds, so a formally empty shell has one too.", "What a shell has below the lowest energy that is counted, as in the 2s bands of N, O and F, is left out, so its count can be short.", "Energies are from the valence-band top, and states are counted down to −12 eV. A shell may have gaps between its marks, so its centre is a mean and needn't be a level. Weight in a distant band can pull a mark far out, and the centre too.", "The shares of the highest filled and the lowest empty state are means over any states that are degenerate with them. Those within 0.3 eV can differ, since a flatter band nearby can outweigh that state.", "The d shell of Nd is wide enough to take in part of the neighbours' states, so its weight in the filled states can be too high.", "The remaining notes are on the crystal's structure and ground state.", "Nd is calculated as trivalent, with its 4f electrons held in the core, so their moment and levels are left out. Its PAW file is pslibrary's, regenerated with an added f projector that was set by agreement with VASP.", "r²SCAN binds monovalent Cu in oxides too weakly against divalent Cu and the metal, by about 0.1 eV for each Cu atom in our test against measurement. So it makes Cu₂O unstable against CuO and Cu, though the real one is stable.", "r²SCAN puts Cu's and Ag's filled d levels too high, so such a compound's gap is typically 0.8 to 1.5 eV too narrow, and can close."], "caution": "Some of these results are doubtful; see the notes after them.", "values": {"filled_shells": {"Nd 5d": {"electrons_per_atom": 1.3, "centre_eV": -3.62, "lower_mark_eV": -4.7, "upper_mark_eV": -2.0}, "Cu 3d": {"electrons_per_atom": 9.6, "centre_eV": -1.61, "lower_mark_eV": -3.9, "upper_mark_eV": -0.6}, "O 2p": {"electrons_per_atom": 4.9, "centre_eV": -3.28, "lower_mark_eV": -4.8, "upper_mark_eV": -1.5}}, "shares_within_0.3_eV_of_the_valence_band_top_percent": {"Cu 3d": 57, "O 2p": 24, "Nd 5d": 2, "the rest": 17}, "shares_within_0.3_eV_of_the_conduction_band_bottom_percent": {"Cu 3d": 15, "Nd 5d": 10, "O 2p": 4, "the rest": 72}, "shares_of_the_highest_filled_state_percent": {"Cu 3d": 56, "O 2p": 29, "Nd 5d": 2, "the rest": 13}, "shares_of_the_lowest_empty_state_percent": {"Cu 3d": 17, "Nd 5d": 8, "the rest": 75}}, "structure": {"cell": {"a": 12.765, "b": 3.772, "c": 8.484, "beta": 109.48}, "sites": [["Nd", "4i", 0.3421, 0, 0.6812], ["Nd", "4i", 0.3573, 0, 0.1667], ["Cu", "2a", 0, 0, 0], ["Cu", "2c", 0, 0, 0.5], ["O", "2b", 0, 0.5, 0], ["O", "4i", 0.0093, 0, 0.292], ["O", "4i", 0.2534, 0, 0.8805], ["O", "4i", 0.2747, 0, 0.3846]], "relaxed_in": "r²SCAN", "starting_structure": "a calculated one from the Materials Project"}, "ground_state": {"method": "r²SCAN", "program": "our DFT code", "energy_above_hull_meV_per_atom": 38, "magnetic_order_without_4f_moments": "none"}, "notes_on_the_results": {"notes": ["The rest of the states lies in shells that aren't named, such as most elements' outer s, or in no orbital, as between the atoms. At the conduction-band bottom it is so large that the named shells are a poor description. Most metals' empty p shells aren't projected on, so their neighbours' counts and shares take in part of that weight."]}, "run_times": {"this_property": ["Our DFT code, r²SCAN single point with density of states (13 atoms, 196 k-points, 1,792-point k-mesh for the density of states): 45 s on 16 vCPUs (AMD EPYC)."]}}